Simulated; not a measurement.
{"formula": "Bi12O16F5", "space_group": "P-1", "property": "effective masses", "method": {"name": "r²SCAN without spin–orbit coupling or phonons, as the bare bands' conductivity masses, averaged over each edge's carriers at 300 K", "program": "The DFT code and BoltzTraP2 26.3.1"}, "notes": ["A carrier's mass is the harmonic mean over directions.", "The distance to the next band is the least at one k-point, among the states within 0.1 eV of the edge.", "A density-of-states mass is that of one band with both spins which would hold as many carriers.", "The moments are held in their order, which a real crystal may have lost at 300 K. Another order, even of nearly the same energy, can halve or double a heavy mass.", "Values are capped at 50 mₑ. A heavier mass is only rough, and the interpolation's noise can make it far too light.", "Coordinates of k are in the reciprocal axes of the conventional cell.", "The remaining notes are on the crystal's structure and ground state.", "r²SCAN can choose the wrong magnetic order, or give one to a crystal that really has none."], "caution": "Some of these results are doubtful; see the notes after them.", "values": {"electron_mass_mₑ": 15, "electron_masses_by_direction_mₑ": {"along a": 7.3, "at 3° from b": 20, "at 2° from the normal to the ab plane": "over 50"}, "electron_density_of_states_mass_mₑ": 4.8, "effective_density_of_conduction_states_at_300_K_per_cm3": 2.6e+20, "conduction_bottom_at": "zone-boundary point k = (0.5, 0, 0)", "distance_to_the_next_conduction_band_of_its_spin_eV": 0.03, "distance_to_the_conduction_bottom_of_the_other_spin_eV": 1.58, "hole_mass_mₑ": 21, "hole_masses_by_direction_mₑ": {"at 2° from a": 10, "at 15° from b": 33, "at 14° from the normal to the ab plane": "over 50"}, "hole_density_of_states_mass_mₑ": 6.7, "effective_density_of_valence_states_at_300_K_per_cm3": 4.4e+20, "valence_top_at": "Γ", "distance_to_the_next_valence_band_of_its_spin_eV": 0.0, "distance_to_the_valence_top_of_the_other_spin_eV": 0.31}, "structure": {"cell": {"a": 7.684, "b": 10.444, "c": 13.393, "alpha": 79.19, "beta": 84.46, "gamma": 85.98}, "sites": [["Bi", "2i", 0.0307, 0.4332, 0.8697], ["Bi", "2i", 0.0773, 0.2596, 0.6372], ["Bi", "2i", 0.1219, 0.052, 0.3802], ["Bi", "2i", 0.1832, 0.8996, 0.1383], ["Bi", "2i", 0.2157, 0.4367, 0.3913], ["Bi", "2i", 0.2425, 0.737, 0.8854], ["Bi", "2i", 0.2594, 0.2737, 0.1103], ["Bi", "2i", 0.2926, 0.5721, 0.6332], ["Bi", "2i", 0.319, 0.1037, 0.862], ["Bi", "2i", 0.3711, 0.9468, 0.6176], ["Bi", "2i", 0.4211, 0.7491, 0.3704], ["Bi", "2i", 0.4593, 0.59, 0.1188], ["O", "2i", 0.0082, 0.635, 0.9359], ["O", "2i", 0.0491, 0.2057, 0.8083], ["O", "2i", 0.077, 0.4492, 0.6951], ["O", "2i", 0.0962, 0.0637, 0.5527], ["O", "2i", 0.1358, 0.6167, 0.4451], ["O", "2i", 0.1743, 0.8672, 0.3133], ["O", "2i", 0.2237, 0.4599, 0.1647], ["O", "2i", 0.2305, 0.7264, 0.0633], ["O", "2i", 0.2672, 0.5789, 0.7968], ["O", "2i", 0.2895, 0.2679, 0.9481], ["O", "2i", 0.3007, 0.3784, 0.5429], ["O", "2i", 0.327, 0.1411, 0.6841], ["O", "2i", 0.3845, 0.9589, 0.4465], ["O", "2i", 0.4423, 0.5403, 0.328], ["O", "2i", 0.451, 0.7879, 0.2], ["O", "2i", 0.4866, 0.6275, 0.9407], ["F", "1a", 0, 0, 0], ["F", "1d", 0.5, 0, 0], ["F", "2i", 0.0178, 0.9176, 0.7871], ["F", "2i", 0.1233, 0.7771, 0.6182], ["F", "2i", 0.4573, 0.2519, 0.3735], ["F", "2i", 0.4778, 0.0776, 0.2163]], "relaxed_in": "r²SCAN", "starting_structure": "a calculated one from the Alexandria database"}, "ground_state": {"method": "r²SCAN", "program": "dft", "energy_above_hull_meV_per_atom": 44, "magnetic_order": "ferromagnetic", "kind_of_order_is_decided_in_this_method": false}, "notes_on_the_results": {"notes": ["Electrons, whose edge lies at the zone-boundary point k = (0.5, 0, 0): 7.35 mₑ along a, 19.6 at 3° from b and 110 at 2° from the normal to the ab plane, with a harmonic mean of 15.3. Their density-of-states mass, that of one band with both spins which would hold as many carriers as all their valleys do, is 4.81 mₑ. At the edge's own wavevector, the next band of its spin lies 0.11 eV higher. Among the states within 0.1 eV of the edge, that vertical distance falls to about 0.03 eV. The other spin's edge lies about 1.58 eV higher.", "Holes, whose edge lies at Γ: 10.2 mₑ at 2° from a, 33.3 at 15° from b and 58 at 14° from the normal to the ab plane, with a harmonic mean of 20.7. Their density-of-states mass, that of one band with both spins which would hold as many carriers as all their valleys do, is 6.75 mₑ. At the edge's own wavevector, the next band of its spin lies 0.05 eV lower. Among the states within 0.1 eV of the edge, that vertical distance falls to zero. The other spin's edge lies about 0.31 eV lower.", "The gap of these bands, 0.43 eV, is well under HSE06's, 1.09, so their edges may be other states than the real ones, or have other shapes.", "The remaining notes are on the crystal's structure and ground state.", "The crystal's relaxation began in space group C2 with 33 atoms in the primitive cell, and didn't keep that symmetry.", "The magnetic order is undecided, since the lowest states are too close to rank with confidence.", "The gap depends on the order: in r²SCAN and on the same k-points, another state, with opposed spins and no net moment, has a gap that is 0.06 eV wider.", "The ground state's band edges weren't searched for again with spin–orbit coupling, so its gap with that may be too wide.", "In r²SCAN, a gap as narrow as this crystal's is often half the real one, or less."], "on_the_method": {"known_error": "We have no test on magnets or on bands as narrow as its electrons' and holes', whose masses depend strongly on the functional, and whose real carriers often hop as small polarons."}}, "run_times": {"this_property": ["r²SCAN single point with band energies, 7 runs (66 atoms, 48 k-points, spin-polarised): from 4.4 min (bands at 1 k-point) to 24 min (bands at 160 k-points) on 16 vCPUs, summing to 96 min.", "BoltzTraP2, band interpolation and Boltzmann transport (66 atoms, 9 bands, 146 irreducible k-points): 3 s on 4 vCPUs (AMD EPYC).", "Together these used 26 vCPU-hours."]}}